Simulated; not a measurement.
{"formula": "Hf2Mn4Al3C3", "space_group": "C2/c", "property": "plasma frequency and Fermi velocity", "method": {"name": "r²SCAN", "program": "The DFT code and BoltzTraP2 26.3.1", "known_error": "In our tests on 28 metals, its plasma frequencies missed the measured ones by 13% in the median and were mostly too high, most of all in the magnets Fe and FeSn, at 1.7 and 2.6 times the measured."}, "notes": ["BoltzTraP2 interpolated the bands from 1469 irreducible k-points. The sums over the Fermi surface are at 300 K, without spin–orbit coupling. The plasma frequency is Drude's, unscreened. All electrons are taken to have one mean free path λ, which isn't calculated. Correlations that make electrons heavier are left out.", "These are the figures of the magnetic order that is given, and can change much with that order.", "The remaining notes are on the crystal's structure and ground state.", "r²SCAN can give a metal moments that are too large, or that the real one lacks, and can choose the wrong order."], "values": {"plasma_frequency_eV": 2.12, "rms_fermi_velocity_1e5_m_per_s": 2.37, "resistivity_times_mean_free_path_1e-16_ohm_m2": 27.9, "lowest_plasma_frequency_eV": 1.88, "highest_plasma_frequency_eV": 2.44, "resistivity_times_mean_free_path_along_best_axis_1e-16_ohm_m2": 21.7, "resistivity_times_mean_free_path_along_worst_axis_1e-16_ohm_m2": 34.7, "spin_polarisation_of_current_percent": 2}, "structure": {"cell": {"a": 8.972, "b": 5.21, "c": 13.161, "beta": 103.31}, "sites": [["Hf", "8f", 0.0459, 0.0834, 0.8875], ["Mn", "8f", 0.1086, 0.4132, 0.0784], ["Mn", "8f", 0.2263, 0.417, 0.4216], ["Al", "4e", 0, 0.4302, 0.25], ["Al", "8f", 0.2431, 0.1594, 0.2496], ["C", "4c", 0.25, 0.25, 0], ["C", "8f", 0.0857, 0.2574, 0.5]], "relaxed_in": "r²SCAN", "starting_structure": "a calculated one from the Open Quantum Materials Database"}, "ground_state": {"method": "r²SCAN", "program": "dft", "energy_above_hull_meV_per_atom": 104, "magnetic_order": "ferrimagnetic"}, "notes_on_the_results": {"notes": ["The plasma frequency is 2.44 eV at 2° from the normal to the bc plane, 2.01 along b and 1.88 at 2° from c, with a root mean square of 2.12.", "The resistivity times λ is 21.7 × 10⁻¹⁶ Ω m² at 3° from the normal to the bc plane, 30.5 along b and 34.7 at 3° from c, with a harmonic mean of 27.9.", "The mean plasma frequency is 1.52 eV for the spin of the positive moments and 1.49 eV for the spin of the negative moments, which add in squares. In these sums the two spins have 0.19 and 0.19 states per eV and atom, with root-mean-square velocities of 2.41 and 2.33 × 10⁵ m/s. With one relaxation time, the current's spin polarisation is 2%, in favour of the spin of the positive moments.", "The remaining notes are on the crystal's structure and ground state.", "Its opposed Mn moments are equal, as in an antiferromagnet, and it counts as ferrimagnetic only because no symmetry relates their sites."]}, "run_times": {"this_property": ["r²SCAN single point with band energies, 10 runs (24 atoms, 297 k-points, spin-polarised): from 1.7 min (bands at 70 k-points) to 5.5 min (bands at 320 k-points) on 16 vCPUs (Intel Xeon), summing to 35 min.", "BoltzTraP2, band interpolation and Boltzmann transport, 4 runs (24 atoms, 14 bands): from 4 s (70 irreducible k-points) to 13 s (1,469 irreducible k-points) on 4 vCPUs (AMD EPYC), summing to 26 s.", "Together these used 9.2 vCPU-hours."]}}